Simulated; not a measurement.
{"formula": "LiY2Ir", "space_group": "Fm-3m", "property": "orbital make-up of the electronic states", "method": {"name": "r²SCAN, with Löwdin's projections of the states", "program": "our DFT code", "known_error": "In our tests on 61 crystals, our DFT code and VASP agreed within 0.05 eV on a centre and 1 point on a share nine times in ten, but another choice of orbitals often changes a share by 10 to 60% of itself, and typically moves a centre by 0.1 eV, or by 0.3 for an early metal's d and 0.7 for a metal's p."}, "notes": ["Our DFT code projects the states on free atoms' orbitals, made orthogonal by Löwdin's method, and our own script averages over energy, so counts and shares are approximate.", "A shell's centre is the mean energy of the middle 80% of its filled states, over all its element's atoms, and its marks are the means around their 10% and 90% points. Its count includes its share of the bonds, so a formally empty shell has one too.", "Energies are from the Fermi level, and states are counted down to −12 eV, or −17 for Y 4d. A shell may have gaps between its marks, so its centre is a mean and needn't be a level. Weight in a distant band can pull a mark far out, and the centre too.", "Densities of states are of both spins, and are converged to about 5%, except beside narrow peaks and in dips. Those at the Fermi level are averaged over about 0.1 eV, so beside a steep edge they take in its tail.", "The rest of the states lies in shells that aren't named, such as most elements' outer s, or in no orbital, as between the atoms. Most metals' empty p shells aren't projected on, so their neighbours' counts and shares take in part of that weight.", "The d shell of Y is wide enough to take in part of the neighbours' states, so its weight in the filled states and at the Fermi level can be too high.", "These states are calculated without spin–orbit coupling, which would split Ir 5d."], "values": {"filled_shells": {"Y 4d": {"electrons_per_atom": 2.2, "centre_eV": -1.92, "lower_mark_eV": -3.5, "upper_mark_eV": -0.3}, "Ir 5d": {"electrons_per_atom": 8.1, "centre_eV": -2.56, "lower_mark_eV": -3.0, "upper_mark_eV": -1.9}}, "states_at_the_fermi_level_per_eV_per_atom": 0.51, "mean_states_per_eV_per_atom_in_ranges_from_the_fermi_level": {"−1.5 to 0 eV": 0.52, "−0.3 to 0 eV": 0.67, "0 to 0.3 eV": 0.44, "0 to 1.5 eV": 0.54}, "shares_at_the_fermi_level_percent": {"Y 4d": 64, "Ir 5d": 7, "the rest": 29}, "states_at_the_fermi_level_per_eV_per_atom_of_its_element": {"Y 4d": 0.65, "Ir 5d": 0.15}}, "structure": {"cell": {"a": 6.95}, "sites": [["Li", "4a", 0, 0, 0], ["Y", "8c", 0.25, 0.25, 0.25], ["Ir", "4b", 0.5, 0.5, 0.5]], "relaxed_in": "r²SCAN", "starting_structure": "a calculated one from the Open Quantum Materials Database"}, "ground_state": {"method": "r²SCAN", "program": "our DFT code", "energy_above_hull_meV_per_atom": 0, "magnetic_order": "none"}, "notes_on_the_results": {"notes": ["Within 1.5 eV of the Fermi level the density of states, per eV and atom and averaged over about 0.1 eV, is highest (1.21) at +1.45 eV. Within 1.5 eV of the Fermi level it is lowest (0.16) at −0.90 eV."]}, "run_times": {"this_property": ["Our DFT code, r²SCAN single point with density of states (4 atoms, 9×9×9 k-mesh, 16×16×16 k-mesh for the density of states): 18 s on 4 vCPUs (Intel Xeon)."]}}